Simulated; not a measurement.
{"formula": "V5Ga2C3", "space_group": "R-3m", "property": "surface energy and work function", "of": {"face": "(1 0 -1 1)", "terminations": ["V, with C at 0.90 Å, Ga at 1.57 Å, V at 1.81 Å and V at 2.29 Å beneath it as cut", "Ga, with V at 0.73 Å, V at 0.96 Å, C at 1.50 Å, C at 1.86 Å and V at 2.29 Å beneath it as cut"]}, "method": {"name": "r²SCAN on a slab", "program": "dft", "known_error": "In our r²SCAN tests, work functions were 0.2 eV too low on average and up to 0.7 (37 faces of 16 crystals), and five elements' mean surface energies within 21% of measurement; compounds' are untested."}, "notes": ["The surface stress is rough: in our test on one face of a metal, it went from 0.8 to 1.9 N/m with the mesh and the thickness.", "The cut isn't flat, but goes round some atoms.", "The cut breaks 36.0 V–V (2.77 to 2.92 Å), 13.5 V–C (1.99 to 2.09 Å), 11.3 V–Ga (2.69 to 2.70 Å) and 9.0 Ga–Ga (2.92 Å) bonds per nm², for the two new faces together.", "The slab's two sides differ, so its energy and stress are their means, and any pair of numbers is in the order of the terminations.", "The slab is bare and stoichiometric. A learned potential (PET-OMat) chose its cut and starting positions, from which r²SCAN relaxed it, with its middle held. A reconstruction may have been missed, and no other thickness was tried."], "structure": {"cell": {"a": 2.919, "c": 45.544}, "sites": [["V", "3a", 0, 0, 0], ["V", "6c", 0, 0, 0.1908], ["V", "6c", 0, 0, 0.2831], ["Ga", "6c", 0, 0, 0.0965], ["C", "3b", 0, 0, 0.5], ["C", "6c", 0, 0, 0.3604]], "relaxed_in": "r²SCAN", "starting_structure": "a calculated one, made by putting other elements into a structure from the Materials Project or the Crystallography Open Database and relaxing it with the learned potential PET-OMat", "slab": {"atoms": 50, "thickness_A": 12.6, "surface_cell": {"a": 2.92, "b": 15.27, "gamma": 95.5}}}, "values": {"mean_surface_energy_J_per_m2": 2.32, "work_function_eV": [3.65, 4.3], "mean_tensile_surface_stress_averaged_over_directions_N_per_m": 2.3, "outer_atoms_move_out_from_slab_middle_A": [{"V": -0.3}, {"Ga": -0.14}]}, "ground_state": {"method": "r²SCAN", "program": "dft", "energy_above_hull_meV_per_atom": 0, "magnetic_order": "none"}, "run_times": {"this_property": ["The learned potential PET-OMat, first guess at the structure, which DFT may not use (10 atoms): 12 s on 4 vCPUs (AMD EPYC).", "The learned potential PET-OMat, screening and relaxations of candidate slabs, 3 runs (at most 112 atoms): from 23 s (1 face) to 4.1 min (14 faces) on 16 vCPUs (Intel Xeon), summing to 6.2 min.", "r²SCAN relaxation in a fixed cell, 2 runs (cell with vacuum, 5 steps): 9 s (10 atoms, 169 k-points) and 38 s (50 atoms, 39 k-points) on 16 vCPUs (AMD EPYC).", "r²SCAN relaxation in a fixed cell (10 atoms, 169 k-points, cell with vacuum, 6 steps): 19 s on 4 vCPUs (AMD EPYC).", "r²SCAN relaxation in a fixed cell (50 atoms, 39 k-points, cell with vacuum, 6 steps): 8 s on one H100 GPU.", "r²SCAN single point, 6 runs: from 10 s (10 atoms, 361 k-points, cell with vacuum) to 4.9 min (50 atoms, 76 k-points, cell with vacuum) on 4 vCPUs, summing to 9.2 min.", "r²SCAN single point (50 atoms, 76 k-points, cell with vacuum): 2.0 min on 16 vCPUs (AMD EPYC).", "Together these used 3.0 vCPU-hours and 8 s of an H100.", "These runs were for 4 cuts of its faces together."]}}